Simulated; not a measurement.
{"formula": "La2PdSn", "space_group": "Amm2", "property": "plasma frequency and Fermi velocity", "method": {"name": "r²SCAN", "program": "The DFT code and BoltzTraP2 26.3.1", "known_error": "In our tests on 28 metals, its plasma frequencies missed the measured ones by 13% in the median and were mostly too high, most of all in the magnets Fe and FeSn, at 1.7 and 2.6 times the measured."}, "notes": ["BoltzTraP2 interpolated the bands from 288 irreducible k-points. The sums over the Fermi surface are at 300 K, without spin–orbit coupling. The plasma frequency is Drude's, unscreened. All electrons are taken to have one mean free path λ, which isn't calculated. Correlations that make electrons heavier are left out."], "structure": {"cell": {"a": 4.552, "b": 4.383, "c": 11.774}, "sites": [["La", "2a", 0, 0, 0], ["La", "2b", 0.5, 0, 0.2791], ["Pd", "2a", 0, 0, 0.7263], ["Sn", "2b", 0.5, 0, 0.5673]], "relaxed_in": "r²SCAN", "starting_structure": "a calculated one from the Open Quantum Materials Database"}, "values": {"plasma_frequency_eV": 2.1, "rms_fermi_velocity_1e5_m_per_s": 3.49, "resistivity_times_mean_free_path_1e-16_ohm_m2": 42.5, "lowest_plasma_frequency_eV": 1.28, "highest_plasma_frequency_eV": 2.75, "resistivity_times_mean_free_path_along_best_axis_1e-16_ohm_m2": 26.9, "resistivity_times_mean_free_path_along_worst_axis_1e-16_ohm_m2": 108}, "ground_state": {"method": "r²SCAN", "program": "dft", "energy_above_hull_meV_per_atom": 77, "magnetic_order": "none"}, "notes_on_the_results": {"notes": ["The plasma frequency is 2.75 eV along b, 2.01 along a and 1.28 along c, with a root mean square of 2.10. On their own k-mesh, these sums have 0.41 states per eV and atom at the Fermi level.", "The resistivity times λ is 26.9 × 10⁻¹⁶ Ω m² along b, 41.4 along a and 108 along c, with a harmonic mean of 42.5."]}, "run_times": {"this_property": ["r²SCAN single point with band energies, 3 runs (4 atoms, 420 k-points): from 26 s (bands at 288 k-points) to 34 s (bands at 132 k-points) on 4 vCPUs, summing to 87 s.", "BoltzTraP2, band interpolation and Boltzmann transport, 2 runs (4 atoms, 4 bands): 4 s (132 irreducible k-points) and 4 s (288 irreducible k-points) on 4 vCPUs (AMD EPYC).", "Together these used 6.3 vCPU-minutes."]}}